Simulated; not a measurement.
{"formula": "MgIrGa", "space_group": "I4mm", "property": "relaxed structure and formation energy", "method": {"name": "r²SCAN", "program": "our DFT code", "known_error": "On alloys and other crystals with few anions or none in our tests, it missed measured formation enthalpies by 0.05 eV per atom and volumes by 1.5% on average. Its competing phases and elements may have used any of our builds. Put on one zero, their energies agreed within 0.13 meV per atom in nine of ten, but about one magnetic run in fifty ended in another state."}, "notes": ["A learned potential took the relaxation's first steps, and DFT finished it. No distortion of lower symmetry was looked for, except any that an order of spins or orbitals brings, so the crystal may be unstable against one.", "The values with spin–orbit coupling rest on a further run, with no atom moved. All the others leave it out. In our tests on six compounds, our DFT code and VASP differed by 0.01 eV per atom on average in the coupling's effect on the formation energy.", "In our tests the cohesive energies of 22 transition metals missed by 0.4 eV per atom on average, and a compound carries its elements' errors in proportion.", "The states at the Fermi level are averaged over about 0.1 eV.", "The formation energy is relative to hcp Mg, fcc Ir and α-Ga."], "caution": "Some of these results are doubtful; see the notes after them.", "structure": {"cell": {"a": 3.162, "c": 9.08}, "sites": [["Mg", "2a", 0, 0, 0], ["Ir", "2a", 0, 0, 0.3264], ["Ga", "2a", 0, 0, 0.6843]], "relaxed_in": "r²SCAN", "before_relaxation": {"source": "a calculated one from the Alexandria database", "space_group": "I4mm", "cell": {"a": 3.197, "c": 9.14}, "sites": [["Mg", "2a", 0, 0, 0], ["Ir", "2a", 0, 0, 0.3272], ["Ga", "2a", 0, 0, 0.6835]]}}, "values": {"formation_energy_eV_per_atom": -0.445, "energy_above_hull_meV_per_atom": 89, "cohesive_energy_eV_per_atom": 4.34, "band_gap_eV": 0.0, "states_at_fermi_level_per_eV_per_atom": 0.33, "unenhanced_sommerfeld_coefficient_mJ_per_K2_per_mol_of_atoms": 0.78, "density_g_per_cm3": 10.47, "volume_Å3_per_atom": 15.13, "magnetic_order": "none", "formation_energy_with_spin_orbit_eV_per_atom": -0.429, "band_gap_with_spin_orbit_eV": 0.0, "states_at_fermi_level_with_spin_orbit_per_eV_per_atom": 0.27, "dimensions_of_bonding": 3, "is_polar": true, "nearest_neighbours_Å": {"Ir–Ga": 2.58, "Mg–Ir": 2.74}, "neighbours": {"Mg": "5 Ir (4 at 2.74 and 1 at 2.96 Å), 5 Ga (4 at 2.79 and 1 at 2.87 Å) and 4 Mg at 3.16 Å", "Ir": "4 Ga at 2.58 Å and 5 Mg (4 at 2.74 and 1 at 2.96 Å)", "Ga": "4 Ir at 2.58 Å and 5 Mg (4 at 2.79 and 1 at 2.87 Å)"}, "shortest_distances_of_other_pairs_Å": {"Ir–Ir": 3.16, "Ga–Ga": 3.16}, "lowest_mixture_of_other_formulas": [{"formula": "Mg2Ir2Ga", "space_group": "P4/mbm", "share_of_atoms": 0.556, "formation_energy_eV_per_atom": -0.523, "structure_is_from": "OQMD"}, {"formula": "MgIrGa2", "space_group": "P2_1/c", "share_of_atoms": 0.444, "formation_energy_eV_per_atom": -0.549, "structure_is_by_analogy": true}], "energy_above_that_mixture_meV_per_atom": 89}, "notes_on_the_results": {"notes": ["The hull is built from a list of measured and predicted phases of these elements, in the same method. Most of those were relaxed by a learned potential and then loosely by DFT, which in a few left the potential's cell as it was. Where a further search of such a phase's structure and magnetic order ended lower and lowers the hull, that result counts.", "In a separate calculation of its elastic constants at 0 K, a strain lowered the structure's energy, so it came out mechanically unstable. These values are for it undistorted.", "Another structure of this formula, one from Alexandria in space group I2_12_12_1, lies 59 meV per atom below the crystal. That structure has a formation energy of −0.504 eV per atom and 16.0 Å³ per atom, and is listed with 6 atoms in its primitive cell. On its own mesh of k-points, that structure's gap is zero in r²SCAN.", "No lower state came from starting with parallel spins."]}, "run_times": {"relaxation_and_ground_state": ["The learned potential PET-MAD, first guess at the structure, which DFT may not use (3 atoms): 15 s on 4 vCPUs (AMD EPYC).", "Our DFT code, r²SCAN single point, 4 runs (3 atoms): from 5 s (200 k-points, spin-polarised) to 9 s (800 k-points, spin-polarised, light settings) on 4 vCPUs (AMD EPYC), summing to 28 s.", "Our DFT code, r²SCAN relaxation (3 atoms, 800 k-points, 5 steps): 9 s on 4 vCPUs (AMD EPYC).", "Our DFT code, r²SCAN relaxation (3 atoms, 4,500 k-points, 6 steps): 14 s on 16 vCPUs (AMD EPYC).", "Our DFT code, r²SCAN single point with band energies (3 atoms, 972 k-points, bands at 387 k-points): 10 s on 4 vCPUs (AMD EPYC).", "Our DFT code, r²SCAN single point with density of states (3 atoms, 3,087 k-points): 16 s on 4 vCPUs (AMD EPYC).", "Our DFT code, r²SCAN+SOC single point with density of states (3 atoms, 3,087 k-points): 13 s on 16 vCPUs (AMD EPYC).", "Together these used 12 vCPU-minutes."]}}